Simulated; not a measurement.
{"formula": "Sr2FePdO6", "space_group": "R-3", "property": "plasma frequency and Fermi velocity", "method": {"name": "r²SCAN+U (U = 2.5 eV on Fe)", "program": "The DFT code and BoltzTraP2 26.3.1", "known_error": "In our tests on 28 metals, its plasma frequencies missed the measured ones by 13% in the median and were mostly too high, most of all in the magnets Fe and FeSn, at 1.7 and 2.6 times the measured."}, "notes": ["BoltzTraP2 interpolated the bands from 454 irreducible k-points. The sums over the Fermi surface are at 300 K, without spin–orbit coupling. The plasma frequency is Drude's, unscreened. All electrons are taken to have one mean free path λ, which isn't calculated. Correlations that make electrons heavier are left out.", "These figures depend on the U, and this method can leave a real Mott insulator metallic.", "These are the figures of the magnetic order that is given, and can change much with that order.", "The remaining notes are on the crystal's structure and ground state.", "r²SCAN+U can choose the wrong magnetic order, or give one to a crystal that really has none."], "caution": "The crystal's structure or ground state is in some doubt; see the notes after the results.", "structure": {"cell": {"a": 5.573, "c": 13.441}, "sites": [["Sr", "6c", 0, 0, 0.2501], ["Fe", "3a", 0, 0, 0], ["Pd", "3b", 0, 0, 0.5], ["O", "18f", 0.0013, 0.4569, 0.7493]], "relaxed_in": "r²SCAN+U (U = 2.5 eV on Fe)", "starting_structure": "a calculated one from the Alexandria database"}, "values": {"plasma_frequency_eV": 1.3, "rms_fermi_velocity_1e5_m_per_s": 1.34, "resistivity_times_mean_free_path_1e-16_ohm_m2": 42.3, "lowest_plasma_frequency_eV": 1.22, "highest_plasma_frequency_eV": 1.33, "resistivity_times_mean_free_path_along_best_axis_1e-16_ohm_m2": 39.6, "resistivity_times_mean_free_path_along_worst_axis_1e-16_ohm_m2": 48.8, "spin_polarisation_of_current_percent": -99}, "ground_state": {"method": "r²SCAN+U", "program": "dft", "energy_above_hull_meV_per_atom": 37, "magnetic_order": "ferrimagnetic"}, "notes_on_the_results": {"notes": ["The plasma frequency is 1.33 eV in the ab plane and 1.22 along c, with a root mean square of 1.30.", "The resistivity times λ is 39.6 × 10⁻¹⁶ Ω m² in the ab plane and 48.8 along c, with a harmonic mean of 42.3.", "The mean plasma frequency is 0.11 eV for the majority spin and 1.29 eV for the minority spin, which add in squares. In these sums the two spins have 0.01 and 0.41 states per eV and atom, with root-mean-square velocities of 0.63 and 1.36 × 10⁵ m/s. With one relaxation time, the current's spin polarisation is 99%, in favour of the minority spin.", "The remaining notes are on the crystal's structure and ground state.", "In its magnetic order, a distortion shifts atoms by up to 0.02 Å, which is averaged out in the structure that is given.", "The crystal comes out as a metal with its U, which suits insulators: a U favours moments, and an order of charges or orbitals that would open a gap can be missed."]}, "run_times": {"this_property": ["r²SCAN+U single point with band energies, 5 runs (20 atoms, 392 k-points, spin-polarised): from 37 s (bands at 58 k-points) to 76 s (bands at 454 k-points) on 16 vCPUs (AMD EPYC), summing to 4.5 min.", "BoltzTraP2, band interpolation and Boltzmann transport, 3 runs (20 atoms, 14 bands): from 4 s (58 irreducible k-points) to 5 s (454 irreducible k-points) on 4 vCPUs (AMD EPYC), summing to 13 s.", "Together these used 73 vCPU-minutes."]}}